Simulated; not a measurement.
{"formula": "Cs2KTiBr6", "space_group": "Immm", "property": "band gap", "method": {"name": "HSE06, without phonons or spin–orbit coupling", "program": "dft", "known_error": "In our tests on 44 magnetic insulators of 3d metals, HSE06 missed the measured gap, mostly an edge of absorption, by 0.7 eV on average, and was usually too wide."}, "notes": ["Excitations within a partly filled d shell can absorb light far below this gap.", "Coordinates of k are in the reciprocal axes of the conventional cell.", "The remaining notes are on the crystal's structure and ground state.", "r²SCAN+U+rVV10 can choose the wrong magnetic order, or give one to a crystal that really has none.", "A U can give moments to a compound with one d electron that really has none, as it does the metal SrVO₃, and VO₂, whose ions really pair.", "With a U, an order of the d orbitals can distort a crystal far more than it really does."], "caution": "The crystal's structure or ground state is in some doubt; see the notes after the results.", "structure": {"cell": {"a": 7.929, "b": 7.991, "c": 11.313}, "sites": [["Cs", "4i", 0, 0, 0.2505], ["K", "2b", 0, 0.5, 0.5], ["Ti", "2d", 0.5, 0, 0.5], ["Br", "4j", 0.5, 0, 0.2701], ["Br", "8n", 0.2285, 0.2707, 0]], "relaxed_in": "r²SCAN+U+rVV10 (U = 1.4 eV on Ti)", "starting_structure": "a calculated one from the Alexandria database"}, "values": {"band_gap_eV": 2.52, "gap_type": "direct", "valence_top_at": "zone-boundary point k = (0, 0, 1)", "conduction_bottom_at": "zone-boundary point k = (0, 0, 1)", "least_direct_gap_eV": 2.52, "sizes_of_the_largest_moments_within_atomic_spheres_μB": {"Ti": 0.86}}, "ground_state": {"method": "r²SCAN+U+rVV10", "program": "dft", "energy_above_hull_meV_per_atom": 17, "band_gap_eV": 1.6, "magnetic_order": "ferromagnetic", "kind_of_order_is_decided_in_this_method": false}, "notes_on_the_results": {"notes": ["Both edges belong to the majority spin.", "The remaining notes are on the crystal's structure and ground state.", "The crystal's structure is within 0.1 Å of space group Fm-3m.", "The crystal's relaxation began in space group Fm-3m with 10 atoms in the primitive cell, and didn't keep that symmetry.", "The magnetic order is undecided, since the lowest states are too close to rank with confidence. The spins lie 7.9 Å or more apart and hardly couple, so they would be paramagnetic at all but the lowest temperatures.", "The gap depends on the order: in r²SCAN+U+rVV10 and on the same k-points, another state, with opposed spins and no net moment, has a gap that is 0.16 eV wider."]}, "run_times": {"this_property": ["HSE06 single point with band energies (10 atoms, 3×3×3 k-mesh, bands at 5 k-points, spin-polarised): 61 s on 16 vCPUs (Intel Xeon)."]}}